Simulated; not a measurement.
{"material": "amorphous Nb₂Si₂O₉ on InGaSb₂", "family": "amorphous insulators on silicon, germanium and other cubic channels", "design": {"channel": "InGaSb2", "host": "Si", "guest": "Nb", "share": 0.5, "nitrogen": 0}, "what": "one periodic stack of amorphous Nb₂Si₂O₉ and InGaSb₂(001), with two interfaces", "formula": "Ga24In24Nb26O129Sb40Si26", "method": "A stack is periodic, with two abrupt interfaces on InGaSb₂(001), and has no native oxide, interlayer, hydrogen or fixed charge. Both of the channel's faces end in Ga and In. The insulator has just enough extra anions to take the electrons of the faces' cut bonds. The channel is an unstrained, ordered cell of eight atoms, and not a random alloy. The insulator was melted and quenched between the faces by the learned potential PET-MAD, with every mass set to 25 u, under restraints that keep the channel whole, its back bonds free of anions, the anions apart and the film unpolarised. Then r²SCAN relaxed it for up to about eight steps at one k-point, with the channel's inner planes held, and lined up the two sides by the potentials at their atoms. The insulator's edges are medians over 6 cells of the glass alone, which PET-MAD quenched and r²SCAN relaxed. They are from PBE0 with 1/ε∞ of exact exchange, in one snapshot of PET-MAD's zero-point and 300 K vibrations. The channel's edges are HSE06's at r²SCAN's lattice, with the valence edge raised as spin–orbit coupling raises r²SCAN's. The code is our DFT code, but for the channel's lattice and spin–orbit shift and the glass's ε∞, which are VASP's.", "check_against_measurements": {"summary": "This method failed its check, against internal photoemission from one group on 12 channels and photoemission from seven groups on silicon. Between channels, a change in the insulator's conduction edge over the channel's valence edge was 0.68 eV off (root mean square), where 0.5 was allowed and predicting no change gives 0.70. A change of insulator was 0.69 eV off for electrons, against 0.64, and 0.87 for holes, against 0.92. Without silica, both were about twice as far off as predicting no change. Against internal photoemission, the conduction edges of insulators other than silica lay 0.5 eV too low on silicon, on average, and 0.5 eV too high on germanium. Barriers for holes were 0.7 eV too high on average, and Al₂O₃'s and HfO₂'s on silicon 0.9 to 2.3 eV too high. Nine of the alloy channels weren't compared, SiGe among them. The channel's gap, which the barrier for electrons subtracts, is unchecked, as are the density, the permittivity and the bonds.", "properties": {}}, "caveats": ["The potential feels no long-range field, and it sets where the ions near the interface end up, and so the interface's dipole. Melting eight pairs again in r²SCAN moved their mean barriers by up to 0.7 eV, and the standard errors leave that out.", "A stack has a gap if r²SCAN gives it over 0.3 eV at its one k-point. The others are averaged in, and the mean is unsound if they are the majority.", "By our own rule, a cell is partly crystallised if its cations' strongest Bragg peak is over half a perfect crystal's. Glassy ones have 0.15 to 0.4 of it, and some lie between.", "The hybrid's gaps of these glasses can miss those of real films by about 2 eV either way. Silica's is 9.9 eV against a measured 8.9 (Afanas'ev and Stesmans, 2000)."], "caution": "Some of these results are doubtful; see the notes after them.", "this_stack": {"electron_barrier_ev": 2.134, "hole_barrier_ev": 4.443, "r2scan_gap_at_one_k_point_ev": 1.026}, "mean_of_all_stacks": {"electron_barrier_ev": 2.028, "hole_barrier_ev": 4.547, "percent_with_a_gap": 90.0}, "partly_crystallised": false, "strongest_bragg_peak_of_the_cations": 0.2, "mean_atom_of_the_channel_faces": {"bonds_to_insulator_anions": 2.25, "bonds_to_insulator_cations": 0.125, "bonds_along_the_face": 0.0, "share_with_under_four_bonds": 0.062}, "largest_force_left_ev_angstrom": 0.093, "quench_ps": 13.8, "structure_from_learned_potential": {"lattice_angstrom": [[12.697, 0.0, 0.0], [0.0, 12.697, 0.0], [0.0, 0.0, 35.242]], "sites_fractional": [["Ga", 0.9751, 0.9865, 0.4464], ["In", 0.2761, 0.2717, 0.4389], ["Ga", 0.9992, 0.503, 0.4338], ["In", 0.2049, 0.691, 0.4508], ["Ga", 0.5019, 0.9786, 0.4488], ["In", 0.7693, 0.3181, 0.4484], ["Ga", 0.5047, 0.4746, 0.4658], ["In", 0.8019, 0.7695, 0.4648], ["Sb", 0.1249, 0.3771, 0.3964], ["Sb", 0.3947, 0.116, 0.4044], ["Sb", 0.1109, 0.8624, 0.4083], ["Sb", 0.3882, 0.6165, 0.4121], ["Sb", 0.6017, 0.3806, 0.4036], ["Sb", 0.8744, 0.1392, 0.4082], ["Sb", 0.6328, 0.8596, 0.41], ["Sb", 0.8711, 0.6388, 0.402], ["Ga", 0.9971, 0.2444, 0.3598], ["In", 0.2448, 0.9941, 0.3623], ["Ga", 0.999, 0.752, 0.3589], ["In", 0.2634, 0.5125, 0.3589], ["Ga", 0.5029, 0.2462, 0.3589], ["In", 0.7485, 0.0011, 0.3627], ["Ga", 0.4968, 0.7483, 0.3637], ["In", 0.7441, 0.499, 0.3597], ["Sb", 0.1164, 0.125, 0.3153], ["Sb", 0.3836, 0.375, 0.3153], ["Sb", 0.1164, 0.625, 0.3153], ["Sb", 0.3836, 0.875, 0.3153], ["Sb", 0.6164, 0.125, 0.3153], ["Sb", 0.8836, 0.375, 0.3153], ["Sb", 0.6164, 0.625, 0.3153], ["Sb", 0.8836, 0.875, 0.3153], ["Ga", 0.0, 0.0, 0.2702], ["In", 0.25, 0.25, 0.2702], ["Ga", 0.0, 0.5, 0.2702], ["In", 0.25, 0.75, 0.2702], ["Ga", 0.5, 0.0, 0.2702], ["In", 0.75, 0.25, 0.2702], ["Ga", 0.5, 0.5, 0.2702], ["In", 0.75, 0.75, 0.2702], ["Sb", 0.1164, 0.375, 0.2252], ["Sb", 0.3836, 0.125, 0.2252], ["Sb", 0.1164, 0.875, 0.2252], ["Sb", 0.3836, 0.625, 0.2252], ["Sb", 0.6164, 0.375, 0.2252], ["Sb", 0.8836, 0.125, 0.2252], ["Sb", 0.6164, 0.875, 0.2252], ["Sb", 0.8836, 0.625, 0.2252], ["Ga", 0.0, 0.25, 0.1801], ["In", 0.25, 0.0, 0.1801], ["Ga", 0.0, 0.75, 0.1801], ["In", 0.25, 0.5, 0.1801], ["Ga", 0.5, 0.25, 0.1801], ["In", 0.75, 0.0, 0.1801], ["Ga", 0.5, 0.75, 0.1801], ["In", 0.75, 0.5, 0.1801], ["Sb", 0.1164, 0.125, 0.1351], ["Sb", 0.3836, 0.375, 0.1351], ["Sb", 0.1164, 0.625, 0.1351], ["Sb", 0.3836, 0.875, 0.1351], ["Sb", 0.6164, 0.125, 0.1351], ["Sb", 0.8836, 0.375, 0.1351], ["Sb", 0.6164, 0.625, 0.1351], ["Sb", 0.8836, 0.875, 0.1351], ["Ga", 0.002, 0.0005, 0.091], ["In", 0.2564, 0.2431, 0.0892], ["Ga", 0.0067, 0.494, 0.09], ["In", 0.2338, 0.7714, 0.0864], ["Ga", 0.4953, 0.9957, 0.091], ["In", 0.7395, 0.2634, 0.092], ["Ga", 0.4975, 0.5041, 0.0904], ["In", 0.7521, 0.7457, 0.087], ["Sb", 0.1085, 0.3539, 0.0452], ["Sb", 0.3842, 0.1129, 0.0429], ["Sb", 0.1049, 0.9031, 0.0356], ["Sb", 0.3787, 0.636, 0.0473], ["Sb", 0.6241, 0.3951, 0.0446], ["Sb", 0.8868, 0.1392, 0.0556], ["Sb", 0.5989, 0.8654, 0.0464], ["Sb", 0.9019, 0.6264, 0.0452], ["Ga", 0.9644, 0.2452, 0.994], ["In", 0.2196, 0.0593, 0.9854], ["Ga", 0.9901, 0.7593, 0.9921], ["In", 0.2188, 0.5215, 0.012], ["Ga", 0.5334, 0.2287, 0.0123], ["In", 0.7332, 0.0215, 0.0208], ["Ga", 0.4811, 0.7537, 0.9955], ["In", 0.7848, 0.4965, 0.996], ["O", 0.6767, 0.4755, 0.7939], ["O", 0.0719, 0.5925, 0.4682], ["O", 0.5959, 0.4936, 0.9451], ["O", 0.8641, 0.9304, 0.63], ["O", 0.5441, 0.3246, 0.8017], ["O", 0.7343, 0.3555, 0.5725], ["O", 0.3955, 0.4364, 0.9317], ["O", 0.9397, 0.3006, 0.8609], ["Nb", 0.5086, 0.251, 0.6802], ["O", 0.8608, 0.3928, 0.7071], ["O", 0.781, 0.1685, 0.6085], ["O", 0.1794, 0.0929, 0.456], ["O", 0.6787, 0.7719, 0.5027], ["O", 0.3131, 0.5046, 0.6669], ["O", 0.2092, 0.7436, 0.7253], ["O", 0.6694, 0.2969, 0.9362], ["Nb", 0.5323, 0.3648, 0.9326], ["O", 0.3226, 0.5728, 0.7339], ["Si", 0.0902, 0.7331, 0.5989], ["O", 0.6539, 0.227, 0.6664], ["O", 0.8272, 0.2999, 0.9843], ["O", 0.9922, 0.1207, 0.9668], ["Nb", 0.254, 0.8495, 0.8284], ["O", 0.1759, 0.7975, 0.5734], ["Si", 0.5911, 0.252, 0.7678], ["O", 0.5069, 0.2687, 0.605], ["O", 0.828, 0.0941, 0.6739], ["O", 0.7557, 0.2041, 0.8402], ["O", 0.6484, 0.4622, 0.482], ["Nb", 0.251, 0.0747, 0.5939], ["O", 0.5633, 0.5464, 0.8502], ["O", 0.2499, 0.2533, 0.5013], ["Si", 0.2662, 0.7601, 0.5437], ["Nb", 0.0074, 0.9939, 0.8128], ["O", 0.4476, 0.2297, 0.5219], ["O", 0.9562, 0.6633, 0.7992], ["O", 0.5255, 0.6931, 0.9513], ["Nb", 0.7175, 0.0648, 0.8203], ["O", 0.1232, 0.244, 0.89], ["Si", 0.5045, 0.7884, 0.6963], ["O", 0.5629, 0.8714, 0.5557], ["Si", 0.915, 0.0811, 0.933], ["O", 0.2746, 0.526, 0.8792], ["Nb", 0.1517, 0.9504, 0.6583], ["O", 0.5092, 0.9228, 0.9141], ["Si", 0.1772, 0.6838, 0.9365], ["O", 0.0427, 0.9882, 0.7663], ["O", 0.0145, 0.0263, 0.499], ["Si", 0.6218, 0.9041, 0.8933], ["O", 0.9125, 0.6012, 0.6768], ["Si", 0.6405, 0.5762, 0.7671], ["Nb", 0.7171, 0.879, 0.7399], ["O", 0.1409, 0.633, 0.624], ["O", 0.3205, 0.2059, 0.589], ["O", 0.8807, 0.4999, 0.9437], ["O", 0.6753, 0.6406, 0.9024], ["O", 0.1256, 0.7311, 0.9741], ["O", 0.7873, 0.312, 0.507], ["Si", 0.7397, 0.2246, 0.9634], ["O", 0.2834, 0.8812, 0.7765], ["O", 0.9625, 0.4981, 0.756], ["O", 0.7149, 0.6042, 0.5485], ["O", 0.9103, 0.9214, 0.5553], ["O", 0.482, 0.6701, 0.6784], ["Si", 0.8744, 0.7589, 0.8064], ["O", 0.5291, 0.6664, 0.5676], ["Nb", 0.3588, 0.3555, 0.6108], ["O", 0.0883, 0.6095, 0.9139], ["O", 0.5951, 0.8086, 0.8621], ["O", 0.8784, 0.4928, 0.5286], ["O", 0.5168, 0.8831, 0.6651], ["Si", 0.4569, 0.9269, 0.5411], ["O", 0.2171, 0.7542, 0.5022], ["O", 0.6283, 0.6735, 0.7959], ["O", 0.7982, 0.1315, 0.9402], ["O", 0.1346, 0.9237, 0.8381], ["O", 0.0657, 0.4429, 0.5188], ["O", 0.7184, 0.8647, 0.9202], ["O", 0.0595, 0.5286, 0.9866], ["O", 0.5084, 0.4155, 0.6862], ["Nb", 0.22, 0.551, 0.83], ["O", 0.6896, 0.3134, 0.7467], ["O", 0.9666, 0.7685, 0.6006], ["O", 0.0343, 0.2381, 0.4906], ["O", 0.3733, 0.2864, 0.6588], ["O", 0.3815, 0.8373, 0.9721], ["Nb", 0.9938, 0.5927, 0.5195], ["O", 0.1302, 0.5589, 0.7019], ["Nb", 0.02, 0.4905, 0.9404], ["Nb", 0.5027, 0.1715, 0.5664], ["O", 0.1331, 0.0836, 0.6239], ["O", 0.248, 0.7674, 0.9129], ["O", 0.3534, 0.8871, 0.8629], ["O", 0.4683, 0.9704, 0.4976], ["O", 0.3031, 0.4769, 0.8031], ["O", 0.1882, 0.405, 0.9299], ["O", 0.8306, 0.0968, 0.5269], ["Si", 0.729, 0.1334, 0.6485], ["O", 0.8567, 0.0464, 0.8101], ["O", 0.0131, 0.9853, 0.677], ["Si", 0.2866, 0.4866, 0.922], ["O", 0.4454, 0.5618, 0.5017], ["O", 0.9579, 0.1174, 0.8923], ["O", 0.1192, 0.8251, 0.6386], ["O", 0.7417, 0.5562, 0.7387], ["Nb", 0.793, 0.4167, 0.7538], ["O", 0.2445, 0.7024, 0.8278], ["O", 0.5268, 0.3383, 0.8798], ["Si", 0.2047, 0.6188, 0.7328], ["O", 0.8624, 0.9264, 0.4788], ["Si", 0.877, 0.855, 0.5935], ["O", 0.7953, 0.7127, 0.8397], ["O", 0.1957, 0.0599, 0.5439], ["O", 0.4281, 0.4816, 0.6059], ["Si", 0.1403, 0.282, 0.9335], ["O", 0.9039, 0.9566, 0.927], ["Nb", 0.6546, 0.7469, 0.5528], ["O", 0.7985, 0.9084, 0.9886], ["Nb", 0.7009, 0.4624, 0.5342], ["Nb", 0.177, 0.5069, 0.6465], ["Nb", 0.3595, 0.8815, 0.9227], ["O", 0.7095, 0.6327, 0.9789], ["O", 0.8296, 0.9088, 0.7052], ["O", 0.5327, 0.5579, 0.7436], ["O", 0.0252, 0.3278, 0.9497], ["Nb", 0.6553, 0.6804, 0.8511], ["O", 0.9158, 0.4023, 0.4584], ["O", 0.3917, 0.3702, 0.4725], ["O", 0.8521, 0.3517, 0.7973], ["O", 0.6485, 0.0351, 0.6401], ["O", 0.0721, 0.5032, 0.8258], ["O", 0.4839, 0.1003, 0.674], ["O", 0.4323, 0.0332, 0.5678], ["O", 0.6596, 0.1615, 0.9931], ["O", 0.4761, 0.2704, 0.9666], ["O", 0.315, 0.6466, 0.5574], ["O", 0.2602, 0.5853, 0.9513], ["O", 0.9086, 0.6992, 0.5027], ["Si", 0.0208, 0.2008, 0.8668], ["Nb", 0.4411, 0.5393, 0.7012], ["Nb", 0.9717, 0.4958, 0.6972], ["O", 0.203, 0.2087, 0.9614], ["Nb", 0.7879, 0.2222, 0.5593], ["O", 0.9312, 0.2727, 0.5576], ["O", 0.0518, 0.4296, 0.6575], ["Nb", 0.9539, 0.3547, 0.513], ["O", 0.0511, 0.1382, 0.8289], ["O", 0.3516, 0.3967, 0.5492], ["O", 0.6316, 0.9886, 0.7131], ["O", 0.6868, 0.9459, 0.7858], ["O", 0.6275, 0.1412, 0.785], ["O", 0.5055, 0.2398, 0.7333], ["O", 0.8094, 0.7838, 0.7678], ["O", 0.2161, 0.4019, 0.6104], ["O", 0.662, 0.0009, 0.8656], ["O", 0.7445, 0.3962, 0.8589], ["Si", 0.6278, 0.62, 0.9452], ["Si", 0.0239, 0.5626, 0.7888], ["O", 0.2332, 0.9344, 0.7035], ["O", 0.1412, 0.6006, 0.7726], ["O", 0.7641, 0.8001, 0.5839], ["O", 0.5649, 0.4587, 0.5501], ["O", 0.6135, 0.7809, 0.7212], ["O", 0.357, 0.8508, 0.5451], ["Nb", 0.6042, 0.4105, 0.841], ["Nb", 0.1358, 0.1347, 0.5008], ["Si", 0.8264, 0.3097, 0.8403], ["Si", 0.8859, 0.9791, 0.6722], ["Si", 0.357, 0.3184, 0.5138], ["Nb", 0.4378, 0.5577, 0.555], ["O", 0.4038, 0.8185, 0.7222], ["O", 0.9005, 0.766, 0.9514], ["O", 0.937, 0.8582, 0.8222], ["O", 0.2827, 0.9954, 0.9341], ["Si", 0.8265, 0.8697, 0.9469], ["O", 0.637, 0.1587, 0.5509], ["Si", 0.5665, 0.9999, 0.6739], ["O", 0.0598, 0.642, 0.5612], ["Si", 0.2829, 0.8467, 0.732], ["Si", 0.8976, 0.9935, 0.5183], ["O", 0.2862, 0.9638, 0.6255]]}, "structure_after_r2scan": {"lattice_angstrom": [[12.697, 0.0, 0.0], [0.0, 12.697, 0.0], [0.0, 0.0, 35.242]], "sites_fractional": [["Ga", 0.9802, 0.984, 0.445], ["In", 0.284, 0.2654, 0.4381], ["Ga", 0.0109, 0.497, 0.4337], ["In", 0.211, 0.6921, 0.4499], ["Ga", 0.511, 0.9728, 0.4484], ["In", 0.7763, 0.3184, 0.4507], ["Ga", 0.5252, 0.4584, 0.4651], ["In", 0.8117, 0.7636, 0.464], ["Sb", 0.1333, 0.3712, 0.396], ["Sb", 0.4026, 0.1109, 0.4042], ["Sb", 0.1131, 0.8598, 0.4076], ["Sb", 0.394, 0.6172, 0.4124], ["Sb", 0.6116, 0.3734, 0.4026], ["Sb", 0.8777, 0.1382, 0.4097], ["Sb", 0.6387, 0.8525, 0.4096], ["Sb", 0.8813, 0.633, 0.4025], ["Ga", 0.9976, 0.2433, 0.3598], ["In", 0.2463, 0.9946, 0.3624], ["Ga", 0.0002, 0.7519, 0.3579], ["In", 0.2665, 0.5154, 0.3591], ["Ga", 0.5015, 0.2456, 0.3579], ["In", 0.7493, 0.0018, 0.3632], ["Ga", 0.496, 0.7483, 0.3628], ["In", 0.7472, 0.5018, 0.3596], ["Sb", 0.1164, 0.125, 0.3153], ["Sb", 0.3836, 0.375, 0.3153], ["Sb", 0.1164, 0.625, 0.3153], ["Sb", 0.3836, 0.875, 0.3153], ["Sb", 0.6164, 0.125, 0.3153], ["Sb", 0.8836, 0.375, 0.3153], ["Sb", 0.6164, 0.625, 0.3153], ["Sb", 0.8836, 0.875, 0.3153], ["Ga", 0.0, 0.0, 0.2702], ["In", 0.25, 0.25, 0.2702], ["Ga", 0.0, 0.5, 0.2702], ["In", 0.25, 0.75, 0.2702], ["Ga", 0.5, 0.0, 0.2702], ["In", 0.75, 0.25, 0.2702], ["Ga", 0.5, 0.5, 0.2702], ["In", 0.75, 0.75, 0.2702], ["Sb", 0.1164, 0.375, 0.2252], ["Sb", 0.3836, 0.125, 0.2252], ["Sb", 0.1164, 0.875, 0.2252], ["Sb", 0.3836, 0.625, 0.2252], ["Sb", 0.6164, 0.375, 0.2252], ["Sb", 0.8836, 0.125, 0.2252], ["Sb", 0.6164, 0.875, 0.2252], ["Sb", 0.8836, 0.625, 0.2252], ["Ga", 0.0, 0.25, 0.1801], ["In", 0.25, 0.0, 0.1801], ["Ga", 0.0, 0.75, 0.1801], ["In", 0.25, 0.5, 0.1801], ["Ga", 0.5, 0.25, 0.1801], ["In", 0.75, 0.0, 0.1801], ["Ga", 0.5, 0.75, 0.1801], ["In", 0.75, 0.5, 0.1801], ["Sb", 0.1164, 0.125, 0.1351], ["Sb", 0.3836, 0.375, 0.1351], ["Sb", 0.1164, 0.625, 0.1351], ["Sb", 0.3836, 0.875, 0.1351], ["Sb", 0.6164, 0.125, 0.1351], ["Sb", 0.8836, 0.375, 0.1351], ["Sb", 0.6164, 0.625, 0.1351], ["Sb", 0.8836, 0.875, 0.1351], ["Ga", 0.0035, 0.9992, 0.0909], ["In", 0.2559, 0.2429, 0.0893], ["Ga", 0.0059, 0.4953, 0.0901], ["In", 0.2378, 0.7683, 0.0859], ["Ga", 0.4954, 0.9955, 0.0914], ["In", 0.7426, 0.2605, 0.0918], ["Ga", 0.4979, 0.5039, 0.0904], ["In", 0.7548, 0.7426, 0.0872], ["Sb", 0.1063, 0.3531, 0.0448], ["Sb", 0.3858, 0.1145, 0.0429], ["Sb", 0.1103, 0.9038, 0.0354], ["Sb", 0.3825, 0.6342, 0.0455], ["Sb", 0.6273, 0.3962, 0.0453], ["Sb", 0.8851, 0.1318, 0.054], ["Sb", 0.5991, 0.8627, 0.0478], ["Sb", 0.9028, 0.6242, 0.0437], ["Ga", 0.9675, 0.2446, 0.995], ["In", 0.2283, 0.061, 0.9848], ["Ga", 0.9997, 0.7568, 0.9927], ["In", 0.2231, 0.5163, 0.0121], ["Ga", 0.5359, 0.2314, 0.0136], ["In", 0.7312, 0.015, 0.0191], ["Ga", 0.4876, 0.7542, 0.9953], ["In", 0.7907, 0.4874, 0.9949], ["O", 0.6817, 0.4662, 0.7917], ["O", 0.0815, 0.5884, 0.4682], ["O", 0.5798, 0.4897, 0.945], ["O", 0.8764, 0.925, 0.629], ["O", 0.5465, 0.3158, 0.7983], ["O", 0.754, 0.3476, 0.5746], ["O", 0.3882, 0.4155, 0.9272], ["O", 0.9387, 0.2877, 0.8588], ["Nb", 0.5193, 0.246, 0.6746], ["O", 0.8725, 0.3868, 0.7065], ["O", 0.803, 0.1626, 0.6089], ["O", 0.1905, 0.0831, 0.4532], ["O", 0.69, 0.753, 0.5025], ["O", 0.3221, 0.5048, 0.6653], ["O", 0.2232, 0.7428, 0.7246], ["O", 0.6723, 0.2971, 0.9375], ["Nb", 0.5307, 0.3565, 0.9312], ["O", 0.3347, 0.5697, 0.7324], ["Si", 0.1031, 0.7274, 0.5975], ["O", 0.668, 0.2204, 0.6653], ["O", 0.8287, 0.3018, 0.986], ["O", 0.9985, 0.1214, 0.9671], ["Nb", 0.2632, 0.8481, 0.8254], ["O", 0.1948, 0.7882, 0.5739], ["Si", 0.5937, 0.2438, 0.7642], ["O", 0.522, 0.2547, 0.6072], ["O", 0.8394, 0.0867, 0.6745], ["O", 0.748, 0.2064, 0.835], ["O", 0.6695, 0.4457, 0.4841], ["Nb", 0.2686, 0.0613, 0.5907], ["O", 0.5661, 0.5336, 0.8479], ["O", 0.2694, 0.2358, 0.5005], ["Si", 0.2821, 0.7508, 0.5429], ["Nb", 0.0064, 0.983, 0.8127], ["O", 0.4705, 0.2206, 0.522], ["O", 0.9729, 0.6686, 0.7977], ["O", 0.5293, 0.6931, 0.9511], ["Nb", 0.7186, 0.0607, 0.817], ["O", 0.1185, 0.2327, 0.8913], ["Si", 0.5159, 0.7842, 0.6934], ["O", 0.5789, 0.8616, 0.555], ["Si", 0.9171, 0.0783, 0.9353], ["O", 0.2769, 0.5286, 0.8781], ["Nb", 0.1653, 0.9462, 0.6562], ["O", 0.5196, 0.914, 0.9118], ["Si", 0.186, 0.6791, 0.9374], ["O", 0.0376, 0.9764, 0.7659], ["O", 0.0275, 0.0169, 0.4979], ["Si", 0.6298, 0.8944, 0.8894], ["O", 0.9233, 0.5953, 0.6764], ["Si", 0.6467, 0.5678, 0.7651], ["Nb", 0.7284, 0.8719, 0.7369], ["O", 0.1483, 0.627, 0.6235], ["O", 0.3355, 0.1944, 0.5864], ["O", 0.8848, 0.4966, 0.9429], ["O", 0.6725, 0.6298, 0.9012], ["O", 0.1357, 0.7253, 0.9756], ["O", 0.8049, 0.3013, 0.5087], ["Si", 0.7412, 0.2253, 0.9652], ["O", 0.2971, 0.8848, 0.7743], ["O", 0.975, 0.4998, 0.7548], ["O", 0.7311, 0.5933, 0.5519], ["O", 0.9252, 0.9127, 0.5547], ["O", 0.4927, 0.6664, 0.6757], ["Si", 0.8774, 0.7504, 0.8056], ["O", 0.5436, 0.655, 0.5677], ["Nb", 0.3633, 0.3452, 0.6072], ["O", 0.0941, 0.6109, 0.9147], ["O", 0.6029, 0.7979, 0.8587], ["O", 0.8944, 0.4846, 0.5295], ["O", 0.5298, 0.8783, 0.6621], ["Si", 0.4729, 0.9171, 0.5405], ["O", 0.2291, 0.7493, 0.5021], ["O", 0.6317, 0.6637, 0.7943], ["O", 0.8012, 0.1292, 0.9441], ["O", 0.1354, 0.9076, 0.8351], ["O", 0.0825, 0.4374, 0.5183], ["O", 0.7317, 0.8554, 0.9137], ["O", 0.0622, 0.5263, 0.9864], ["O", 0.5165, 0.4113, 0.6825], ["Nb", 0.2312, 0.5511, 0.8276], ["O", 0.6977, 0.3027, 0.7455], ["O", 0.9802, 0.7633, 0.6007], ["O", 0.0536, 0.2301, 0.4906], ["O", 0.3797, 0.2806, 0.6559], ["O", 0.3924, 0.8436, 0.9725], ["Nb", 0.0046, 0.5884, 0.5187], ["O", 0.1412, 0.5582, 0.7007], ["Nb", 0.0244, 0.4901, 0.9398], ["Nb", 0.5213, 0.161, 0.5672], ["O", 0.1493, 0.074, 0.6203], ["O", 0.2598, 0.7635, 0.9153], ["O", 0.3538, 0.8891, 0.8622], ["O", 0.4814, 0.9637, 0.4976], ["O", 0.3141, 0.471, 0.803], ["O", 0.1821, 0.4028, 0.9259], ["O", 0.8481, 0.0889, 0.5278], ["Si", 0.7443, 0.1279, 0.6476], ["O", 0.8596, 0.0485, 0.8106], ["O", 0.0266, 0.9819, 0.6755], ["Si", 0.2855, 0.4798, 0.9195], ["O", 0.4683, 0.5463, 0.5009], ["O", 0.9517, 0.1093, 0.893], ["O", 0.1327, 0.8199, 0.6381], ["O", 0.7495, 0.5497, 0.7373], ["Nb", 0.7976, 0.4087, 0.7517], ["O", 0.2637, 0.7015, 0.8251], ["O", 0.5361, 0.3263, 0.8782], ["Si", 0.2179, 0.6175, 0.7311], ["O", 0.8712, 0.9205, 0.4787], ["Si", 0.8896, 0.8483, 0.5928], ["O", 0.8017, 0.6915, 0.8375], ["O", 0.213, 0.0446, 0.5413], ["O", 0.4365, 0.4697, 0.6043], ["Si", 0.1383, 0.2789, 0.9334], ["O", 0.9084, 0.9534, 0.9329], ["Nb", 0.6689, 0.7355, 0.5527], ["O", 0.7726, 0.8943, 0.9852], ["Nb", 0.7196, 0.4524, 0.5368], ["Nb", 0.1858, 0.5024, 0.6461], ["Nb", 0.3678, 0.8799, 0.9225], ["O", 0.7092, 0.6187, 0.9774], ["O", 0.8447, 0.9004, 0.704], ["O", 0.5406, 0.5501, 0.7409], ["O", 0.0261, 0.3263, 0.9509], ["Nb", 0.6601, 0.6668, 0.8494], ["O", 0.9276, 0.3964, 0.4596], ["O", 0.4071, 0.3575, 0.4715], ["O", 0.8605, 0.3506, 0.7956], ["O", 0.6633, 0.0307, 0.6377], ["O", 0.0826, 0.5048, 0.8245], ["O", 0.4961, 0.0942, 0.6706], ["O", 0.4497, 0.023, 0.568], ["O", 0.6617, 0.1632, 0.9951], ["O", 0.4789, 0.2652, 0.967], ["O", 0.3316, 0.6362, 0.5552], ["O", 0.2666, 0.5761, 0.9508], ["O", 0.9169, 0.6934, 0.5035], ["Si", 0.0185, 0.1889, 0.8671], ["Nb", 0.4509, 0.5351, 0.6979], ["Nb", 0.9823, 0.49, 0.6969], ["O", 0.207, 0.2115, 0.9617], ["Nb", 0.8105, 0.2149, 0.5593], ["O", 0.9518, 0.2668, 0.5579], ["O", 0.0652, 0.4211, 0.6585], ["Nb", 0.9737, 0.3478, 0.5123], ["O", 0.0548, 0.1236, 0.8305], ["O", 0.3653, 0.3827, 0.5473], ["O", 0.6444, 0.9818, 0.7101], ["O", 0.6989, 0.9411, 0.7822], ["O", 0.6251, 0.1307, 0.7811], ["O", 0.5133, 0.2362, 0.7282], ["O", 0.8136, 0.7732, 0.7666], ["O", 0.2246, 0.3957, 0.6096], ["O", 0.6646, 0.994, 0.8618], ["O", 0.7497, 0.3936, 0.8572], ["Si", 0.6251, 0.6117, 0.9442], ["Si", 0.0363, 0.5645, 0.7873], ["O", 0.2462, 0.9343, 0.7018], ["O", 0.1548, 0.5997, 0.7712], ["O", 0.7776, 0.7919, 0.5839], ["O", 0.5819, 0.4485, 0.552], ["O", 0.6239, 0.7745, 0.7187], ["O", 0.3733, 0.8409, 0.5449], ["Nb", 0.6082, 0.3982, 0.8385], ["Nb", 0.151, 0.1213, 0.4987], ["Si", 0.8278, 0.3056, 0.8375], ["Si", 0.8996, 0.9729, 0.6711], ["Si", 0.3756, 0.3028, 0.5121], ["Nb", 0.4544, 0.5458, 0.5538], ["O", 0.4169, 0.8174, 0.7197], ["O", 0.9051, 0.7615, 0.9533], ["O", 0.926, 0.8548, 0.8241], ["O", 0.2923, 0.9953, 0.9338], ["Si", 0.827, 0.8614, 0.9464], ["O", 0.6559, 0.1499, 0.5532], ["Si", 0.5797, 0.9949, 0.6708], ["O", 0.073, 0.6388, 0.56], ["Si", 0.2966, 0.8467, 0.7301], ["Si", 0.9118, 0.9843, 0.5176], ["O", 0.3008, 0.9533, 0.624]]}, "definitions": "The barrier for holes is the channel's valence edge less the insulator's, and that for electrons is the insulator's conduction edge less the channel's. By our own rule, the glass's valence edge passes over one filled level for every 20 anions, which in oxides usually puts it 0.2 to 0.7 eV under the highest, and with nitrogen can put it further. Its conduction edge passes over up to as many empty levels that are spread over fewer than ten atoms.", "notes_on_the_results": {"caveats": ["The channel has next to no gap in this calculation, and any that the real one has would lower the barrier for electrons."]}, "run_times": ["r²SCAN and HSE06 on the channel's crystal in our DFT code (8 atoms): 296 s on 16 vCPUs (Intel Xeon).", "melt, quench and vibrations of the glass with PET-MAD, 6 runs (104 atoms): 958 to 1,610 s each on 4 vCPUs (AMD EPYC, Intel Xeon).", "r²SCAN relaxation of the glass in our DFT code, 6 runs (104 atoms): 196 to 941 s each on 16 vCPUs (AMD EPYC, Intel Xeon).", "levels of the glass in our DFT code, once with HSE06 and twice with dielectric-dependent PBE0, 6 runs (104 atoms): 243 to 630 s each on 16 vCPUs (AMD EPYC, Intel Xeon).", "melt and quench of the insulator on the channel with PET-MAD, 10 runs (269 atoms): 855 to 1,498 s each on 16 vCPUs (AMD EPYC, Intel Xeon).", "r²SCAN relaxation of the stack in our DFT code, 10 runs (269 atoms): 431 to 799 s each on 16 vCPUs (AMD EPYC, Intel Xeon)."]}